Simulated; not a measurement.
{"formula": "CaTaBO5", "space_group": "C2/c", "property": "band gap under pressure", "method": {"name": "r²SCAN, from cells of slightly less and more volume with the shape and atoms relaxed, at 0 K", "program": "dft", "known_error": "In our tests of r²SCAN on nine mostly stiff crystals without moments, the gap's dE/d ln V was on average 1.0 eV from the measured one and its dE/dP 7 meV per GPa, though a soft crystal's error per GPa can be many times that."}, "notes": ["The slopes leave out spin–orbit coupling, which can change them.", "The remaining notes are on the crystal's structure and ground state.", "In a wide-gap oxide of Ti, V, Nb, Ta, Mo or W, the gap in r²SCAN is typically 0 to 15% below the measured edge of absorption, by our tests."], "caution": "Some of these results are doubtful; see the notes after them.", "values": {"gap_slope_with_pressure_meV_per_GPa": 13.7, "gap_slope_with_log_volume_eV": -2.15, "least_direct_gap_slope_with_log_volume_eV": -1.56, "hydrostatic_bulk_modulus_GPa": 157}, "structure": {"cell": {"a": 6.432, "b": 8.408, "c": 7.173, "beta": 114.37}, "sites": [["Ca", "4e", 0, 0.3428, 0.25], ["Ta", "4a", 0, 0, 0], ["B", "4e", 0, 0.6833, 0.25], ["O", "4e", 0, 0.0818, 0.25], ["O", "8f", 0.0958, 0.2146, 0.6321], ["O", "8f", 0.1786, 0.4246, 0.8969]], "relaxed_in": "r²SCAN", "starting_structure": "a calculated one from the Alexandria database"}, "ground_state": {"method": "r²SCAN", "program": "dft", "energy_above_hull_meV_per_atom": 89, "band_gap_eV": 3.82, "band_gap_with_spin_orbit_eV": 3.79, "magnetic_order": "none"}, "notes_on_the_results": {"notes": ["With 2% less and more volume (steps of 0.02 in ln V), and the shape and atoms relaxed, the pressure changes by +3.26 and −3.03 GPa, which is a bulk modulus of 157 GPa. Each 1% of volume changes a by 0.52%, b by 0.18% and c by 0.42%, and the angles too.", "The r²SCAN gap changes by +43 meV when squeezed and by −43 meV when stretched, so dE/d ln V is −2.15 eV and dE/dP is 13.7 meV per GPa.", "The least direct gap changes by +28 meV when squeezed and by −34 meV when stretched, so its dE/d ln V is −1.56 eV and its dE/dP is 9.9 meV per GPa.", "A small strain leads to a lower energy, so the structure may be unstable, and these results are for it with its symmetry kept."]}, "run_times": {"this_property": ["r²SCAN relaxation in a fixed cell, 7 runs (16 atoms, 245 k-points): from 11 s (2 steps) to 19 s (5 steps) on 16 vCPUs (AMD EPYC), summing to 1.8 min.", "r²SCAN single point with band energies, 3 runs (16 atoms, bands at 56 k-points): from 17 s (48 k-points) to 18 s (63 k-points) on 4 vCPUs (AMD EPYC), summing to 52 s.", "Together these used 32 vCPU-minutes."]}}